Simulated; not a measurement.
{"formula": "Zr5GaSn3", "space_group": "P6_3/mcm", "property": "Raman spectrum", "method": {"name": "harmonic modes at Γ, from force constants by perturbation theory in r²SCAN", "program": "The DFT code, with our own scripts for the modes and their symmetries", "known_error": "In our tests on 8 metals, half of 23 measured Raman lines were met within 2.1%, but three were 13 to 15% off."}, "notes": ["The lines' areas aren't calculated.", "The k-points can move a metal's low modes far: in our tests a denser mesh raised one by half in one metal, and made a large imaginary one real in another.", "The values leave out spin–orbit coupling."], "caution": "Some of these results are doubtful; see the notes after them.", "values": {"lines_allowed_by_symmetry": 10, "strongest_line_cm-1": null, "strongest_line_percent_of_area": null, "strongest_line_efficiency_1e-9_per_cm_per_sr": null, "total_efficiency_1e-9_per_cm_per_sr": null, "lines": [{"frequency_cm-1": 77, "symmetry": "E1g", "kinetic_energy_and_motion": "Sn 64%, Zr 36%"}, {"frequency_cm-1": 94, "symmetry": "E2g", "kinetic_energy_and_motion": "Sn 57%, Zr 43%"}, {"frequency_cm-1": 127, "symmetry": "E2g", "kinetic_energy_and_motion": "Sn 52%, Zr 48%"}, {"frequency_cm-1": 132, "symmetry": "A1g", "kinetic_energy_and_motion": "Sn 79%, Zr 21%"}, {"frequency_cm-1": 156, "symmetry": "E1g", "kinetic_energy_and_motion": "Zr 100%"}, {"frequency_cm-1": 170, "symmetry": "E2g", "kinetic_energy_and_motion": "Zr 68%, Sn 32%"}, {"frequency_cm-1": 176, "symmetry": "E2g", "kinetic_energy_and_motion": "Zr 72%, Sn 28%"}, {"frequency_cm-1": 179, "symmetry": "E1g", "kinetic_energy_and_motion": "Zr 65%, Sn 35%"}, {"frequency_cm-1": 199, "symmetry": "E2g", "kinetic_energy_and_motion": "Zr 68%, Sn 32%"}, {"frequency_cm-1": 202, "symmetry": "A1g", "kinetic_energy_and_motion": "Zr 79%, Sn 21%"}], "optical_modes_by_where_symmetry_allows_them": {"Raman": "2A1g + 3E1g + 5E2g", "infrared": "3A2u + 5E1u", "neither Raman nor infrared": "3A2g + B1g + 4B1u + 2B2g + 2B2u + 4E2u"}}, "structure": {"cell": {"a": 8.697, "c": 5.892}, "sites": [["Zr", "4d", "1/3", "2/3", 0], ["Zr", "6g", 0.2647, 0, 0.25], ["Ga", "2b", 0, 0, 0], ["Sn", "6g", 0.6111, 0, 0.25]], "relaxed_in": "r²SCAN", "starting_structure": "a measured one from the Crystallography Open Database"}, "ground_state": {"method": "r²SCAN", "program": "dft", "energy_above_hull_meV_per_atom": 0, "magnetic_order": "none"}, "notes_on_the_results": {"notes": ["In r²SCAN the crystal has no gap, so any laser would be in resonance.", "A separate calculation of its harmonic spectrum, by frozen waves, found no imaginary mode at its own wavevectors."]}, "run_times": {"this_property": ["r²SCAN DFPT Γ-point phonons with their ground state (18 atoms, 324 k-points): 31 min on 16 vCPUs (AMD EPYC)."]}}